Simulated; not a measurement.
{"property": "XPS core-level shifts at a defect", "host": "monoclinic ZrO₂", "formula": "ZrO2", "space_group": "P2_1/c", "defect": "Cl on a site of O next to Mg on a site of Zr", "symbol": "Cl_O–Mg_Zr(+3)", "charge": 3, "series": ["Core-level shifts of Cl in monoclinic ZrO₂", "Core-level shifts of Mg in monoclinic ZrO₂", "Core-level shifts of the host's atoms around a guest on a site of O next to Mg on a site of Zr in monoclinic ZrO₂"], "method": "Every value is calculated by DFT, and not measured, in the plane-wave PAW program VASP 6.6.1. The cell has 144 sites, on a lattice from r²SCAN in our DFT code, with one mean-value k-point, a cutoff of 410 eV and the PAW files Cl_GW, Mg_GW, O and Zr_sv. The start is the lowest state of this charge in an earlier search of many sites, shapes and spins, in r²SCAN and HSE06. Its relaxation is in the meta-GGA r²SCAN, as a closed shell. That state's bonds, charges and core levels are used to choose at most three atoms, within 5.5 Å of the defect. On that structure, r²SCAN, the screened hybrid HSE06 and the GGA PBEsol give each one's binding energy as the difference of two total energies (ΔSCF), without and with a whole core hole. Its electron leaves the cell, the valence electrons relax, and the atoms and the other core electrons are held. The hole has no spin, and there is no spin–orbit coupling. Such an energy holds a constant of the PAW file, so only its shift is given, from a reference in the same supercell. Our own code aligns each cell with the perfect one by its far atoms' core levels, and takes out the potential of a charged defect's images, as Kumagai and Oba's point charges (Phys. Rev. B 89, 195205) in the crystal's calculated static permittivity. Bader charges are from critic2, with the smooth valence density summed in the whole density's basins, so they can differ from all-electron ones. The warm-ups start from neutral atoms' density, which in a charged cell draws a harmless warning from VASP's mixer (BRMIX).", "definitions": "A positive shift is to a higher binding energy. It's that between two peaks of one sample, with one Fermi level, in the limit of few defects. A defect that moves the Fermi level also moves all the peaks together, which isn't counted. A charged defect's own potential is counted, with no screening by free carriers or by a nearby defect of the other sign. The initial-state part is from the Kohn–Sham core level in the ground state, and the screening part is the rest, which is negative where the electrons screen the hole better than at the reference. The final state is the one that an SCF with a closed shell reached, and there are no satellites, widths or intensities. Few atoms lie beside a dilute defect, so a shift doesn't show that its peak could be seen. A small v is a vacancy.", "lab_check": "This method missed its lab check, whose mark was a mean miss of 25%. On 36 shifts of a host's atom with one or two known bonds changed, r²SCAN's mean miss was 0.63 eV, or 56% of the measured shifts' mean size (59% in HSE06 and 52% in PBEsol). Of the 34 that were measured at 0.3 eV or more, it gave 33 the right sign and 1 almost no shift, but it gave the smaller shift of Si–H in silicon the wrong sign. All are lines of O, C, Si, Ge or As, so no metal's line was checked, and none was measured at a lone defect in a bulk crystal. They are of the same bond at a surface, at an interface or in a film, where its strain, screening and charge differ. Our shift was too large in 13 of the 14 where our defect was charged (mostly O–H), and too small in 15 of the 22 where it was neutral. On 6 shifts between two forms of a guest, mostly in heavily doped or implanted samples, r²SCAN's mean miss was 2.55 eV (89%), with every sign right. Most of that miss is from two shifts in SiO₂ between forms of opposite charge, which it made about 2.5 times too large.", "known_error": "In our tests in r²SCAN, a cell about twice as large moved 35 shifts at 16 charged defects by a mean 0.02 eV (1.5% of their mean size) and at most 0.08, and 12 shifts at 6 neutral ones by a mean 0.04 eV (6%) and at most 0.15, at a deep defect in silicon. A cutoff of 600 eV with harder PAW files for the light elements moved 20 shifts by a mean 0.01 eV (0.7%). Like atoms' core levels in the perfect cells differ by up to 0.04 eV, and mostly by under 0.01, so a shift of under 0.1 eV means little. Searching 61 defects again, with three times the random moves, found a lower state at 7 of their 183 stable charges (4%).", "notes": ["In our test on one pair of gas molecules, the frozen core of this PAW file for Mg made the Mg 2p shift 13% larger than all-electron ΔSCF's in PySCF."], "lines": [{"line": "Cl 2p", "atom": "Cl1", "which": "the defect's own Cl", "neighbours_in_r²SCAN": "2 O at 1.64 to 1.65 Å, 1 Mg at 2.44 Å and 4 Zr at 2.82 to 3.16 Å", "Bader_charge_in_r²SCAN_e": 0.84, "against": "the line of Cl_O(+1) in the same crystal", "shift_eV": {"r²SCAN": 4.42, "HSE06": 4.8, "PBEsol": 4.18}, "agreement_between_methods": "The three methods agree on the sign. They span 0.62 eV, or 14% of their mean size.", "parts_in_r²SCAN_eV": {"initial_state": 4.89, "screening": -0.47}, "alignment_and_images_included_in_r²SCAN_eV": 0.22, "reference_sites_in_r²SCAN": [{"neighbours": "5 Zr at 2.43 to 3.29 Å and 9 O at 2.64 to 3.04 Å", "Bader_charge_e": -0.68}]}, {"line": "Mg 2p", "atom": "Mg2", "which": "the defect's own Mg", "neighbours_in_r²SCAN": "5 O at 1.94 to 2.18 Å and 1 Cl at 2.44 Å", "Bader_charge_in_r²SCAN_e": 1.68, "against": "the line of Mg_Zr(-2) in the same crystal", "shift_eV": {"r²SCAN": 0.96, "HSE06": 1.03, "PBEsol": 0.89}, "agreement_between_methods": "The three methods agree on the sign. They span 0.14 eV, or 15% of their mean size.", "parts_in_r²SCAN_eV": {"initial_state": 1.1, "screening": -0.14}, "alignment_and_images_included_in_r²SCAN_eV": 0.86, "reference_sites_in_r²SCAN": [{"neighbours": "7 O at 2.02 to 2.52 Å", "Bader_charge_e": 1.71}]}, {"line": "O 1s", "atom": "O4", "which": "the O whose bonds the defect changes most, or one of several such, which is on or near a site of its own, 1.7 Å from the nearest part of the defect", "neighbours_in_r²SCAN": "1 Cl at 1.65 Å, 1 Mg at 2.18 Å and 2 Zr at 2.28 to 2.72 Å", "Bader_charge_in_r²SCAN_e": -0.95, "against": "the line of O on the same kind of site in the perfect crystal", "note": "With the hole the far atoms feel only part of the charge that they do of a hole in the perfect crystal (70% in r²SCAN, 73% in HSE06 and 70% in PBEsol). So some charge may have fallen towards that hole, or another final state may lie close by, and this shift is less sure.", "shift_eV": {"r²SCAN": 3.06, "HSE06": 3.29, "PBEsol": 2.83}, "shift_from_the_mean_line_of_all_its_sites_eV": {"r²SCAN": 2.84, "HSE06": 3.04, "PBEsol": 2.6}, "agreement_between_methods": "The three methods agree on the sign. They span 0.46 eV, or 15% of their mean size.", "parts_in_r²SCAN_eV": {"initial_state": 3.31, "screening": -0.25}, "alignment_and_images_included_in_r²SCAN_eV": 0.44, "reference_sites_in_r²SCAN": [{"share": 0.5, "neighbours": "4 Zr at 2.15 to 2.27 Å", "Bader_charge_e": -1.36, "shift_from_the_mean_eV": 0.22}, {"is_this_atom's": true, "share": 0.5, "neighbours": "3 Zr at 2.05 to 2.16 Å", "Bader_charge_e": -1.3, "shift_from_the_mean_eV": -0.22}]}], "structure_in_r²SCAN": {"shape": "One Cl lies between the sites, with 2 O at 1.64 to 1.65 Å, 1 Mg at 2.44 Å and 3 Zr at 2.82 to 3.16 Å. One Mg lies 0.69 Å from a 7-fold site of Zr, with 5 O at 1.94 to 2.18 Å and 1 Cl at 2.44 Å. A 3-fold site of O is empty, 3.11 Å from the Cl and 2.56 Å from the Mg. Those two atoms are 2.44 Å apart. Of the host's other atoms, these have drawn apart: Zr–O from 2.05 to 2.72 Å. The empty site of O is of kind 2 of 2, which has 3 Zr at 2.05 to 2.16 Å in the perfect crystal.", "largest_force_eV_per_Å": 0.04, "triplet_above_the_closed_shell_at_this_structure_and_k_point_eV": 3.59, "nearest_and_most_shifted_atoms": {"columns": "atom, x, y and z (Å from the defect's middle), Bader charge (e), and initial-state shift (eV; Cl 2p, Mg 2p, O 1s and Zr 3d) from its own site in the perfect crystal, or for one of the defect's own atoms from its reference", "rows": ["Cl1 1.015 0.157 -1.298 +0.84 +4.89", "Mg2 -1.216 0.348 -0.328 +1.68 +1.10", "O3 0.657 -1.369 -0.828 -0.93 +3.20", "O4 0.832 0.940 0.144 -0.95 +3.31", "O5 -1.976 -0.997 0.853 -1.42 +0.42", "O6 -1.333 1.725 -1.732 -1.38 +0.03", "O7 -1.756 1.772 0.966 -1.37 +0.09", "O8 -1.702 -0.919 -1.926 -1.39 +0.18", "Zr9 2.113 0.629 2.005 +2.61 +0.84", "Zr10 -1.129 -2.158 2.405 +2.63 +0.52", "O11 1.563 2.049 -2.531 -1.26 +0.80", "O12 1.094 -0.552 -3.527 -1.24 +0.79", "O13 -0.119 -1.130 3.969 -1.33 +0.62", "O14 0.703 1.940 2.573 -1.30 +0.74", "O15 0.751 -2.981 2.512 -1.31 +0.51", "O16 3.509 -0.947 -1.951 -1.35 +0.41", "Zr17 2.438 2.936 -0.780 +2.65 +0.82", "O18 3.381 1.756 0.861 -1.35 +0.96", "O19 -2.082 -3.569 3.553 -1.33 +0.77"]}, "references": {"Cl_O(+1)": "One Cl lies 0.68 Å from a 3-fold site of O, with 3 Zr at 2.43 to 2.63 Å and 9 O at 2.64 to 3.04 Å. The site of O that holds Cl is of kind 2 of 2, which has 3 Zr at 2.05 to 2.16 Å in the perfect crystal.", "Mg_Zr(-2)": "One Mg lies on a 7-fold site of Zr, with 7 O at 2.02 to 2.52 Å."}, "primitive_cell_Å": ["5.1534 0.0000 -0.0098", "0.0000 5.2249 0.0000", "-0.8617 0.0000 5.2606"], "supercell_matrix": [[-1, -2, -1], [1, -2, 1], [-2, 1, 1]], "nearest_image_Å": 12.5}, "run_times": ["r²SCAN relaxation in VASP, with core levels and a triplet's single point, 3 runs (144 atoms): 619 to 3,547 s each on 16 vCPUs (AMD EPYC).", "r²SCAN relaxation of the perfect cell in VASP, with core levels and Bader charges (144 atoms): 405 s on 16 vCPUs (AMD EPYC).", "r²SCAN single point in VASP, and its Bader charges in critic2, 4 runs (144 atoms): 195 to 341 s each on 16 vCPUs (AMD EPYC, Intel Xeon).", "r²SCAN single points without a core hole and with each, in VASP, from a semilocal warm-up, 4 runs (144 atoms): 319 to 1,136 s each on 16 vCPUs (AMD EPYC, Intel Xeon).", "HSE06 single point without a core hole, in VASP, from a semilocal warm-up, 4 runs (144 atoms): 642 to 1,638 s each on 16 vCPUs (AMD EPYC, Intel Xeon).", "HSE06 single point with a core hole, in VASP, from a semilocal warm-up, 7 runs (144 atoms): 1,145 to 1,559 s each on 16 vCPUs (AMD EPYC, Intel Xeon).", "PBEsol single points without a core hole and with each, in VASP, from a semilocal warm-up, 4 runs (144 atoms): 167 to 523 s each on 16 vCPUs (AMD EPYC, Intel Xeon).", "PBEsol single point without a core hole, in VASP, from a semilocal warm-up (144 atoms): 140 s on 16 vCPUs (AMD EPYC)."]}